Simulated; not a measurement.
{"formula": "C36H26N8", "space_group": "P-1", "property": "refractive index and optical absorption", "method": {"name": "r²SCAN+rVV10 by independent particles, moved to HSE06's gap, without excitons, local fields, phonons or spin–orbit coupling", "program": "dft", "known_error": "In our tests on three crystals of molecules or rare-gas atoms the refractive index was 6 to 9% too high, partly because their relaxed cells are denser than the measured ones."}, "notes": ["Local fields, which are strong in a molecule or a molecular ion, would lower the index most along its bonds, and can halve the birefringence.", "The onsets rest on HSE06's gap, which is too narrow in such crystals, and leave out excitons, which lower a real edge and so take back much of that error, or reverse it. In our two tests, that gap lay 0.3 and 0.4 eV above the measured edge of absorption.", "Coordinates of k are in the reciprocal axes of the conventional cell."], "caution": "Some of these results are doubtful; see the notes after them.", "structure": {"cell": {"a": 5.621, "b": 8.481, "c": 14.342, "alpha": 103.97, "beta": 91.34, "gamma": 95.3}, "sites": [["C", "2i", -0.0003, 0.0217, 0.2882], ["C", "2i", 0.0078, 0.8718, 0.0918], ["C", "2i", 0.0173, 0.8966, 0.61], ["C", "2i", 0.0773, 0.3101, 0.5358], ["C", "2i", 0.1417, 0.2346, 0.4425], ["C", "2i", 0.1776, 0.1734, 0.8541], ["C", "2i", 0.1822, 0.0989, 0.757], ["C", "2i", 0.1879, 0.0648, 0.2336], ["C", "2i", 0.1906, 0.9901, 0.1362], ["C", "2i", 0.2168, 0.5649, 0.6593], ["C", "2i", 0.2433, 0.8638, 0.4743], ["C", "2i", 0.3023, 0.5472, 0.1839], ["C", "2i", 0.3248, 0.6507, 0.8346], ["C", "2i", 0.3431, 0.4481, 0.0946], ["C", "2i", 0.3668, 0.5518, 0.7448], ["C", "2i", 0.3989, 0.4403, 0.4968], ["C", "2i", 0.4478, 0.5471, 0.2637], ["C", "2i", 0.4693, 0.6504, 0.9145], ["H", "2i", 0.0092, 0.8152, 0.0155], ["H", "2i", 0.027, 0.5543, 0.6744], ["H", "2i", 0.157, 0.6246, 0.1924], ["H", "2i", 0.1798, 0.7286, 0.8416], ["H", "2i", 0.2311, 0.4489, 0.0321], ["H", "2i", 0.2643, 0.6842, 0.6452], ["H", "2i", 0.3193, 0.2674, 0.8868], ["H", "2i", 0.327, 0.1325, 0.715], ["H", "2i", 0.3296, 0.1577, 0.2673], ["H", "2i", 0.336, 0.0259, 0.0949], ["H", "2i", 0.4002, 0.9085, 0.4416], ["H", "2i", 0.4103, 0.6229, 0.3328], ["H", "2i", 0.4349, 0.727, 0.9842], ["N", "2i", 0.1116, 0.7338, 0.4198], ["N", "2i", 0.2077, 0.9435, 0.5643], ["N", "2i", 0.2416, 0.4424, 0.5699], ["N", "2i", 0.344, 0.3178, 0.4204]], "relaxed_in": "r²SCAN+rVV10", "starting_structure": "a measured one from the Crystallography Open Database"}, "values": {"refractive_index_at_long_wavelengths": 1.95, "electronic_permittivity": 3.78, "refractive_index_at_589_nm": 2.11, "refractive_index_at_589_nm_by_polarisation": {"at 37° from b": 1.7, "at 42° from c": 2.09, "at 55° from b": 2.48}, "birefringence_at_long_wavelengths": 0.516, "birefringence_at_589_nm": 0.78, "abbe_number": null, "onset_of_direct_absorption_at_1_per_μm_eV": 2.78, "onset_above_band_gap_eV": 0.26, "onset_of_direct_absorption_at_10_per_μm_eV": 2.8, "direct_absorption_at_589_nm_per_μm": 0, "efficiency_of_an_ideal_solar_cell_0.5_μm_thick_by_direct_absorption_percent": 6.6}, "ground_state": {"method": "r²SCAN+rVV10", "program": "dft", "energy_above_hull_meV_per_atom": 199, "magnetic_order": "none"}, "notes_on_the_results": {"notes": ["Every transition is moved up by 0.57 eV, which makes the least direct gap 2.78 eV, as in HSE06. The band gap in HSE06 is 2.52 eV, and without phonons nothing is absorbed between the two.", "The transition across r²SCAN+rVV10's least direct gap, at the zone-boundary point k = (0.5, −0.5, 0.5), is allowed: its Kane energy 2|p|²/m is 2.28 eV, as a mean over polarisations.", "Some polarisation reaches 1 per μm at 2.78 eV, and at 3.37 eV all of them do, a spread of 0.59 eV. The first polarisation lies at 43° from b and the last at 37° from a, 83° apart.", "Up to 10 eV, the mean ε₂, smoothed by 0.1 eV, has peaks of 4.1 at 2.9 eV, 2.4 at 4.3 eV and 6.0 at 5.9 eV.", "The mean index rises by 0.2595 from 656 to 486 nm, for an Abbe number of 4.3, which doesn't count, since with phonons the crystal would absorb some of that light across its indirect gap.", "Sunlight (AM1.5G) offers 5.9 mA/cm² above the band gap of 2.52 eV, of which a film 500 nm thick on a mirror, with no reflection at its front, absorbs 3.2 by direct transitions. With only the radiative loss of a perfect absorber with that gap, a film's efficiency would be 6.6%.", "The remaining notes are on the crystal's structure and ground state.", "In our tests on crystals of molecules, so narrow a gap in r²SCAN+rVV10 was typically 25 to 40% narrower than HSE06's, which may itself be too narrow."]}, "run_times": {"this_property": ["HSE06 single point with band energies (70 atoms, 18 k-points, bands at 7 k-points): 97 s on 32 vCPUs (Intel Xeon).", "r²SCAN+rVV10 single point with independent-particle optics (70 atoms, 30 k-points, 269 bands, k·p interpolation between the k-points): 84 s on 16 vCPUs (Intel Xeon).", "r²SCAN+rVV10 single point with independent-particle optics (70 atoms, 30 k-points, 1 k-point for the optics, 90 empty bands): 50 s on 16 vCPUs (Intel Xeon).", "Together these used 87 vCPU-minutes."]}}